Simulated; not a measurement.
{"formula": "Hf2FePtSb2", "space_group": "I-42d", "property": "electronic permittivity and Born charges", "method": {"name": "HSE06 perturbation theory, with the ions held, on the structure from r²SCAN", "program": "dft", "known_error": "In our tests of HSE06 on 19 crystals without moments, the electronic permittivity was typically 2% from the measured one, and at worst 35% too low."}, "notes": ["The indices and the reflectance, at normal incidence, hold well below the gap and above the vibrations, and the polarisability is by Clausius and Mossotti's relation. A single permittivity is a mean over directions, and the single index and the reflectance follow from the mean electronic permittivity. The principal indices are listed lowest first, and the birefringence is their spread.", "Tensors have x along a and y in the plane of a and b, and a Born tensor is that of the atom at its site's listed position, with a row for each direction of the field.", "The structure's stability wasn't tested in HSE06.", "The values leave out spin–orbit coupling.", "The remaining notes are on the crystal's structure and ground state.", "The gap in r²SCAN is typically 20 to 30% too narrow, by our tests."], "caution": "Some of these results are doubtful; see the notes after them.", "values": {"electronic_permittivity": 15.7, "refractive_index": 3.97, "principal_refractive_indices": [3.942, 3.981, 3.981], "birefringence": 0.039, "reflectance_below_the_gap": 0.357, "electronic_polarisability_Å3_per_formula_unit": 23.6, "electronic_permittivity_tensor": [[15.9, 0, 0], [0, 15.9, 0], [0, 0, 15.5]], "born_charges_e": [{"site": "Hf", "mean": 2.98, "tensor": [[2.93, 0, 0], [0, 3.03, 0.7], [0, 0.71, 2.99]]}, {"site": "Fe", "mean": -6.53, "tensor": [[-6.55, 0.58, 0], [-0.58, -6.55, 0], [0, 0, -6.48]]}, {"site": "Pt", "mean": -3.66, "tensor": [[-3.63, -0.27, 0], [0.27, -3.63, 0], [0, 0, -3.72]]}, {"site": "Sb", "mean": 2.11, "tensor": [[2.18, 0, 0], [0, 2.04, 0.22], [0, 0.32, 2.11]]}]}, "structure": {"cell": {"a": 6.223, "c": 12.306}, "sites": [["Hf", "8d", 0.2409, 0.25, 0.125], ["Fe", "4a", 0, 0, 0], ["Pt", "4b", 0, 0, 0.5], ["Sb", "8d", 0.7705, 0.25, 0.125]], "relaxed_in": "r²SCAN", "starting_structure": "a calculated one from the Open Quantum Materials Database"}, "ground_state": {"method": "r²SCAN", "program": "dft", "energy_above_hull_meV_per_atom": 0, "magnetic_order": "none"}, "notes_on_the_results": {"notes": ["Those differ slightly, which adds to the error of any difference between the runs, and can by itself fail a check.", "The field's k-mesh was a little too coarse. So HSE06's response is corrected by two thirds of the change that r²SCAN shows from that mesh to a converged one, since HSE06's electronic permittivity changed by about that share in our tests. Uncorrected, the mean electronic permittivity is 15.21.", "Where the gap without exact exchange is narrow or closed, as it is here, HSE06's electronic permittivity can be far off."]}, "run_times": {"this_property": ["HSE06 single point (12 atoms, 32 k-points): 37 s on 16 vCPUs (Intel Xeon).", "HSE06 DFPT permittivity and Born charges with their ground state (12 atoms, 32 k-points): 40 min on 16 vCPUs (Intel Xeon).", "r²SCAN DFPT permittivity and Born charges with their ground state (12 atoms, 32 k-points): 12 min on 4 vCPUs (Intel Xeon).", "r²SCAN DFPT permittivity and Born charges with their ground state (12 atoms, 5×5×5 k-mesh, further k-points of its own for the field's response): 32 s on 16 vCPUs (AMD EPYC).", "Together these used 12 vCPU-hours."]}}